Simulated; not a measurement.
{"formula": "SiO2", "space_group": "C222", "property": "Pockels effect", "method": {"name": "r²SCAN perturbation theory for χ⁽²⁾, the Raman tensors, the Born charges and the vibrations at Γ, in a clamped cell at 0 K and at low optical frequency", "program": "The DFT code, with our own scripts for combining those by Veithen, Gonze and Ghosez's formula", "known_error": "In our tests on ten bulk crystals with gaps over 1.5 eV in r²SCAN, a main entry was typically 16% from the measured one and 0.6 to 1.3 times it, but three or four times off against films of AlN and GaN, and other entries were rougher."}, "notes": ["r is in Voigt's notation, with x, y and z along a, b and c. Symmetry gives the entries that aren't listed, and all change sign in the inverted crystal.", "Each largest value is over all polarisations of the light and directions of the field. The field's sense, which isn't given, is the one that makes r positive, and its parts' signs follow that.", "A field E changes the refractive index n by −n³rE/2.", "The remaining notes are on the crystal's structure and ground state.", "The gap in r²SCAN is typically 20 to 30% too narrow, by our tests."], "caution": "Some of these results are doubtful; see the notes after them.", "structure": {"cell": {"a": 16.459, "b": 20.191, "c": 5.041}, "sites": [["Si", "8l", 0.0927, 0.1204, 0.5584], ["Si", "8l", 0.0922, 0.2782, 0.5646], ["Si", "8l", 0.1857, 0.0756, 0.0547], ["Si", "8l", 0.1883, 0.3113, 0.066], ["O", "4e", 0.2106, 0, 0], ["O", "4h", 0, 0.0998, 0.5], ["O", "4h", 0, 0.2988, 0.5], ["O", "4k", 0.25, 0.25, 0.0344], ["O", "8l", 0.1037, 0.1994, 0.5276], ["O", "8l", 0.1135, 0.3008, 0.8631], ["O", "8l", 0.1136, 0.0984, 0.8575], ["O", "8l", 0.1535, 0.0836, 0.3556], ["O", "8l", 0.1536, 0.3152, 0.3643], ["O", "8l", 0.2348, 0.3796, 0.0033]], "relaxed_in": "r²SCAN", "starting_structure": "a calculated one from the Materials Project"}, "values": {"largest_r_pm_per_V": 0.05, "largest_n3r_pm_per_V": 0.13, "largest_n3r_over_the_permittivity_along_the_field_pm_per_V": 0.04, "of_the_largest_r": {"light_polarised": "at θ = 45° from z and φ = 90° from x", "field": "along a", "electrons_part_pm_per_V": 0.04, "ions_part_pm_per_V": 0.01, "clamped_permittivity_along_the_field": 3.32, "vibrations_that_give_most": [{"frequency_cm-1": 31, "part_pm_per_V": 0.04, "kinetic_energy": "77% on O and 23% on Si"}, {"frequency_cm-1": 317, "part_pm_per_V": 0.03, "kinetic_energy": "83% on O and 17% on Si"}, {"frequency_cm-1": 54, "part_pm_per_V": -0.02, "kinetic_energy": "73% on O and 27% on Si"}]}, "r_pm_per_V": {"r41": 0.05, "r63": -0.02, "r52": 0.0}, "electrons_parts_pm_per_V": {"r41": 0.04, "r63": 0.04, "r52": 0.04}, "ions_parts_pm_per_V": {"r41": 0.01, "r63": -0.06, "r52": -0.03}, "refractive_indices_for_light_polarised": {"along a": 1.396, "along b": 1.384, "along c": 1.408}}, "measured": ["Measured on SiO2 (phase not stated): refractive index 1.55 (single crystal, at 488 nm, in the basal plane).", "Measured on SiO2 (α-quartz, P3121): refractive index 1.544 (along c, electronic long-wavelength limit, extrapolated from dispersion).", "Measured on SiO2 (quartz, P3121): refractive index 1.46 (single crystal, at 4300 nm, in the basal plane).", "Measured on SiO2 (α quartz, P3121): refractive index 1.55 (single crystal, at 589 nm, along c).", "Measured on SiO2 (quartz, P3121): refractive index 1.553 (single crystal, at 450 nm, in the basal plane).", "Measured on SiO2 (P3121): refractive index 1.553 (powder, at 589 nm, along c, grain immersion in white light)."], "ground_state": {"method": "r²SCAN", "program": "dft", "energy_above_hull_meV_per_atom": 13, "magnetic_order": "none"}, "notes_on_the_results": {"notes": ["The electrons' response keeps r²SCAN's own gap, which is about 6.6 eV on its k-mesh, though a mesh can miss the band edges. The cell is clamped, as above its acoustic resonances, so the part that a piezoelectric strain adds is left out.", "With the force constants stiffer by an assumed error of 0.06 eV/Å², the largest r would be about 0.04 pm/V. With them as much softer, it could change far more.", "The product n³r is largest for about the same light and field as r.", "The ratio of n³r to the clamped permittivity along the field is largest for about the same light and field as r.", "The remaining notes are on the crystal's structure and ground state.", "The crystal lies 13 meV per atom above another structure of this formula, a measured one (COD 9005017) in space group P3_221."]}, "run_times": {"this_property": ["r²SCAN DFPT Raman tensors and χ⁽²⁾ with their ground state (48 atoms, 4 k-points, 32-point k-mesh for the density and further k-points of its own for the field's response): 5.4 min on 16 vCPUs (Intel Xeon).", "r²SCAN DFPT Γ-point phonons, permittivity and Born charges with their ground state (48 atoms, 12 k-points, further k-points of its own for the field's response): 2.4 min on 16 vCPUs (AMD EPYC).", "Together these used 2.1 vCPU-hours."]}}